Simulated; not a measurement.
{"formula": "Ag2CdSiS4", "space_group": "Pmn2_1", "property": "core-level shift in X-ray photoemission", "of": {"line": "Ag 3d", "reference": "silver, in space group 225"}, "method": {"name": "r²SCAN without spin–orbit coupling, with a core electron taken out of one atom in a supercell of 32 atoms, and the valence electrons relaxed (ΔSCF). Our own script subtracts the reference crystal's result", "program": "VASP 6.6.1, with our DFT code and pydefect 0.10.1 for a charged supercell's images", "known_error": "In our tests on 31 lines of mostly covalent crystals with a gap and no oxygen or halogen, it missed the measured shifts by 0.3 eV on average, usually too high, and by about 0.9 in diamond, AlN and ZnS, while in ionic oxides most shifts were about 1 eV too high."}, "notes": ["The hole leaves the supercell charged. The screening part includes a correction of +0.40 eV for its periodic images, with the electrons' permittivity of 5.6 to 6.0 that our DFT code gives in r²SCAN.", "Counted from the valence band's top, as the known error's measurements of such crystals are too, a shift tells as much of that top as of the atom's charge. Counted from the Fermi level, as most spectra are, the line would lie higher by up to that top's real distance from the conduction band. The top is r²SCAN's, whose error differs between kinds of state, so a small shift between two crystals with unlike tops may be the functional's.", "A positive shift is a higher binding energy than the reference's. The initial-state part is from the level's depth in the ground state, and the screening part is positive where the hole is screened less well than in the reference. Satellites, vibrations and surfaces are left out.", "The level's depth is from the crystal's own cell, and the screening part from two runs of the supercell with the same settings, with the hole and without. There the hole's atom is a species of its own, and the others may have softer PAW files.", "The reference was calculated at its measured structure.", "The remaining notes are on the crystal's structure and ground state.", "r²SCAN puts Cu's and Ag's filled d levels too high, so such a compound's gap is typically 0.6 to 1.1 eV too narrow, and can close."], "values": {"binding_energy_from_the_valence_band_top_eV": 367.48, "binding_energy_shift_eV": -0.82, "initial_state_part_eV": -1.84, "screening_part_eV": 1.02, "counted_from": "the valence band's top", "reference_counted_from": "the Fermi level"}, "structure": {"cell": {"a": 7.649, "b": 7.043, "c": 6.607}, "sites": [["Ag", "4b", 0.2397, 0.1732, 0], ["Cd", "2a", 0, 0.3631, 0.4813], ["Si", "2a", 0, 0.6766, 0.9833], ["S", "2a", 0, 0.3945, 0.8677], ["S", "2a", 0, 0.6814, 0.3056], ["S", "4b", 0.2263, 0.828, 0.8799]], "relaxed_in": "r²SCAN", "starting_structure": "a calculated one from the Materials Cloud three-dimensional crystals database, as copied in the data set Massive Atomic Diversity"}, "ground_state": {"method": "r²SCAN", "program": "our DFT code", "energy_above_hull_meV_per_atom": 0, "magnetic_order": "none"}, "run_times": {"this_property": ["Our DFT code, r²SCAN DFPT permittivity and Born charges with their ground state (16 atoms, 54 k-points, 54-point k-mesh for the density and further k-points of its own for the field's response): 47 s on 16 vCPUs (AMD EPYC).", "pydefect, image-charge correction: 2 s on 4 vCPUs (AMD EPYC).", "Its runs, timed or not, include those on its reference."]}}